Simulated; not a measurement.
{"formula": "PbSn2I6", "space_group": "R-3m", "property": "refractive index and optical absorption", "method": {"name": "r²SCAN with spin–orbit coupling, by independent particles, with the shift that would give HSE06's gap without the coupling, and without excitons, local fields or phonons", "program": "dft", "known_error": "In our tests it missed 15 measured gaps of compounds of Tl, Pb or Bi by 0.4 eV on average, mostly too low, and eight refractive indices were 4% too high."}, "notes": ["Each transition is smeared by 0.1 eV, which limits how well an onset is placed.", "Local fields would lower the index and the absorption most for light polarised perpendicular to its layers. In our tests on four layered semiconductors, that index less the one within the layers was 0.2 to 0.6 too high, so a large birefringence may be half the real one, and a small one many times too small or of the wrong sign.", "In our tests on five halides of Tl or Pb, HSE06's gap with the coupling was 0.4 to 1.0 eV narrower than the measured one.", "The remaining notes are on the crystal's structure and ground state.", "Without spin–orbit coupling, the gap in r²SCAN+rVV10 of a halide of Tl or Pb is typically about 10% too narrow.", "With spin–orbit coupling a gap in r²SCAN+rVV10 is usually too narrow, so it needn't be nearer the real one than the gap without."], "caution": "Some of these results are doubtful; see the notes after them.", "structure": {"cell": {"a": 4.501, "c": 63.421}, "sites": [["Pb", "3a", 0, 0, 0], ["Sn", "6c", 0, 0, 0.4449], ["I", "6c", 0, 0, 0.0825], ["I", "6c", 0, 0, 0.1926], ["I", "6c", 0, 0, 0.3031]], "relaxed_in": "r²SCAN+rVV10", "starting_structure": "a calculated one, made by putting other elements into a structure from the Materials Project or the Crystallography Open Database and relaxing it with the learned potential PET-OMat"}, "values": {"refractive_index_at_long_wavelengths": 2.63, "electronic_permittivity": 6.91, "refractive_index_at_589_nm": 3.0, "refractive_index_at_589_nm_by_polarisation": {"across c": 3.06, "along c": 2.88}, "birefringence_at_long_wavelengths": 0.083, "birefringence_at_589_nm": 0.182, "abbe_number": null, "onset_of_direct_absorption_at_1_per_μm_eV": 2.21, "onset_above_band_gap_eV": 0.33, "onset_of_direct_absorption_at_10_per_μm_eV": 2.76, "direct_absorption_at_589_nm_per_μm": 0.51, "efficiency_of_an_ideal_solar_cell_0.5_μm_thick_by_direct_absorption_percent": 17.8}, "ground_state": {"method": "r²SCAN+rVV10", "program": "dft", "energy_above_hull_meV_per_atom": 0, "magnetic_order": "none"}, "notes_on_the_results": {"notes": ["Every transition is moved up by 0.32 eV, which without the coupling would make the least direct gap 2.46 eV, as in HSE06. The coupling narrows r²SCAN's least direct gap by 0.58 eV, to 1.56 eV, which the shift makes 1.88 eV. It narrows r²SCAN's band gap by 0.58 eV, and the same change turns the 2.46 eV in HSE06 into 1.88 eV.", "Direct absorption that is under 1 per μm, but can still matter in a thick piece, begins at the least direct gap of 1.88 eV. The absorption at 589 nm is rough: near that height above the edge, a sum on this k-mesh without the coupling is up to 20% off the converged absorption. The absorption that is given below without the coupling is the converged one.", "Some polarisation reaches 1 per μm at 2.18 eV, and at 2.30 eV all of them do, a spread of 0.12 eV. By axis, it is first reached at 2.18 eV across c and 2.30 eV along c.", "Up to 9 eV, the mean ε₂, smoothed by 0.1 eV, has peaks of 12 at 3.8 eV and 12 at 4.4 eV.", "Light of 589 nm lies above the direct gap, so the index there is the real part of a complex one, which we haven't tested and which can change fast with the wavelength. The mean index rises by 0.3829 from 656 to 486 nm, for an Abbe number of 5.2, which doesn't count, since the crystal absorbs at or near those wavelengths.", "Sunlight (AM1.5G) offers 17.4 mA/cm² above the band gap of 1.88 eV, of which a film 500 nm thick on a mirror, with no reflection at its front, absorbs 12.3. With only the radiative loss of a perfect absorber with that gap, a film's efficiency would be 17.8%.", "Without the coupling, by the same functional and shift, absorption would reach 1 per μm at 2.72 eV, which is 0.26 eV above its band gap of 2.46 eV; the spread between polarisations would be 0.30 eV; the index at 589 nm would be 2.83; a film's efficiency would be 9.3%."]}, "run_times": {"this_property": ["r²SCAN single point, 2 runs (9 atoms): 8 s (25 k-points) and 17 s (128 k-points) on 4 vCPUs (Intel Xeon).", "r²SCAN single point with band energies, 3 runs (9 atoms, 25 k-points): from 11 s (bands at 6 k-points) to 25 s (bands at 35 k-points) on 4 vCPUs (Intel Xeon), summing to 50 s.", "HSE06 single point with band energies (9 atoms, 25 k-points, bands at 3 k-points): 39 s on 16 vCPUs (Intel Xeon).", "r²SCAN+SOC single point with band energies (9 atoms, 25 k-points, with a search for the band edges over many further k-points): 20 s on 16 vCPUs (Intel Xeon).", "r²SCAN+SOC single point with independent-particle optics (9 atoms, 49 k-points, 3,136-point k-mesh for the optics, 268 bands): 16 min on 16 vCPUs (Intel Xeon).", "r²SCAN single point with independent-particle optics (9 atoms, 49 k-points, 3,136-point k-mesh for the optics, 134 bands): 98 s on 16 vCPUs (Intel Xeon).", "r²SCAN single point with independent-particle optics (9 atoms, 49 k-points, 134 bands, k·p interpolation between the k-points): 65 s on 4 vCPUs (Intel Xeon).", "Together these used 5.0 vCPU-hours."]}}